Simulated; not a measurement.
{"formula": "La3Fe2Ge7", "space_group": "Cmmm", "property": "altermagnetism and spin splitting", "method": {"name": "r²SCAN", "program": "dft", "known_error": "Its classing of a given order agreed with a second analysis for all 137 antiferromagnets in our tests, so it is as sure as the calculated order and structure."}, "notes": ["In the calculated order, spins are opposed in all of the Fe–Fe pairs at 4.34 Å and in none at 4.42 Å. The real crystal's pattern can be another.", "The remaining notes are on the crystal's structure and ground state.", "r²SCAN puts the magnetic metals Cr, Fe and Co too low in energy beside many of their compounds, so one that has been made can seem unstable, most of all where that element is among its competing phases.", "A non-collinear magnetic order, of which none was calculated, may be lower.", "r²SCAN can give a metal moments that are too large, or that the real one lacks, and can choose the wrong order."], "structure": {"cell": {"a": 4.342, "b": 25.861, "c": 4.418}, "sites": [["La", "2a", 0, 0, 0], ["La", "4j", 0, 0.3162, 0.5], ["Fe", "4i", 0, 0.1273, 0], ["Ge", "2c", 0.5, 0, 0.5], ["Ge", "4i", 0, 0.2202, 0], ["Ge", "4i", 0, 0.4112, 0], ["Ge", "4j", 0, 0.0893, 0.5]], "relaxed_in": "r²SCAN", "starting_structure": "a calculated one from the Alexandria database"}, "values": {"is_altermagnet": false, "largest_spin_moment_within_a_sphere_μB": 2.19}, "ground_state": {"method": "r²SCAN", "program": "dft", "energy_above_hull_meV_per_atom": 62, "magnetic_order": "antiferromagnetic"}, "notes_on_the_results": {"notes": ["It isn't an altermagnet, since a translation takes one spin's atoms to the other's, which makes the two spins' bands the same at every k-point. None of the orders that were searched is one."]}}